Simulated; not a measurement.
{"formula": "La3BeAlS7", "space_group": "P6_3", "property": "point defect", "of": {"defect": "S vacancy", "site": ["S", "6c", 0.1125, 0.5925, 0.2845]}, "method": {"name": "r²SCAN supercell at one k-point, searched from several starting structures in PBEsol, corrected for its size, and set against HSE06's band edges", "program": "VASP 6.6.1, with our DFT code for the band edges and the permittivity, and pydefect 0.10.1 for the correction", "known_error": "Seven anion vacancies' levels were 0.6 eV from measured ones on average; formation energies were 0.5 eV off for Schottky and Frenkel pairs, nearly all in halides, and a like calculation of neutral oxygen vacancies was 0.8 eV off."}, "notes": ["The remaining notes are on the crystal's structure and ground state.", "The gap in r²SCAN is typically 20 to 30% too narrow, by our tests."], "caution": "Some of these results are doubtful; see the notes after them.", "structure": {"cell": {"a": 10.198, "c": 5.989}, "sites": [["La", "6c", 0.1411, 0.3916, 0], ["Be", "2b", "1/3", "2/3", 0.4126], ["Al", "2a", 0, 0, 0.2956], ["S", "2b", "1/3", "2/3", 0.7633], ["S", "6c", 0.0785, 0.2153, 0.5527], ["S", "6c", 0.1125, 0.5925, 0.2845]], "relaxed_in": "r²SCAN", "starting_structure": "a calculated one from the Materials Project"}, "values": {"host_band_gap_eV": 3.01, "stable_charges": [2, 1, 0], "further_charges_may_be_stable": true, "transition_levels": [{"charges": "+2/+1", "above_valence_band_eV": 2.25, "below_conduction_band_eV": 0.76}, {"charges": "+1/0", "above_valence_band_eV": 2.71, "below_conduction_band_eV": 0.3}], "formation_energy_with_fermi_level_at_valence_band_top_eV": {"+2": -2.67, "+1": -0.41, "0": 2.29}, "formation_energy_with_fermi_level_in_mid_gap_eV": 0.34, "growth_for_these_energies": {"favours_the_defect": "most", "chemical_potentials_from_elements_at_0_K_eV": {"S": -2.31}, "in_equilibrium_with": ["the phases into which the crystal would decompose, in its place", "elemental Al", "solid La₂S₃ from the Materials Project", "solid La₉Al₅S₂₁ from the Materials Project"]}, "opposite_growth": {"chemical_potentials_from_elements_at_0_K_eV": {"S": -0.32}, "in_equilibrium_with": ["the phases into which the crystal would decompose, in its place", "solid La₂S₃ from the Materials Project", "solid La₁₀S₁₉ from the Materials Project"], "adds_to_formation_energy_eV": 1.98}, "unpaired_electrons": {"+2": 0, "+1": 1, "0": 0}, "capture_of_a_carrier": {"charge_before": 1, "captures": "hole", "zero_phonon_line_eV": 2.25, "relaxation_energy_eV": 0.62, "mean_phonon_energy_meV": 33, "huang_rhys_factor": 18.5, "classical_barrier_to_nonradiative_capture_eV": 1.08, "emission_peak_if_radiative_eV": 1.63, "emission_width_at_300_K_eV": 0.45}}, "ground_state": {"method": "r²SCAN", "program": "our DFT code", "energy_above_hull_meV_per_atom": 66, "magnetic_order": "none"}, "notes_on_the_results": {"notes": ["Charges from +2 to 0 were calculated, in a supercell of 48 atoms whose images lie 10.2 Å apart. There, at one mean-value k-point, away from Γ, VASP relaxed seven defect structures with PBEsol, and then, with r²SCAN, the best at each charge that the defect held. A relaxation stops, often at its first step in the second functional, once it is predicted to gain under 4 meV more in the first or 8 meV in the second, and that gain is counted. One that runs out of steps may have up to 50 meV left. The size correction (after Kumagai and Oba) uses a static permittivity of 16.6 to 19.7 by axis. Of three sites it is on the one that is lowest at a charge of +2, by 0.58 and 0.85 eV in PBEsol. Its other charges were started only there, and on another site its levels may differ.", "Aligned by the mean electrostatic potential, HSE06's valence-band top lies 0.34 eV below r²SCAN's, and its conduction-band bottom 0.14 eV above r²SCAN's, whose gap is 2.53 eV with the supercell's settings. Unless it is said below, a deep level stays put while those edges move, so its depth changes by that edge's shift.", "At a charge of +2, its nearest Be (at first 2.13 Å away) moves about 0.6 Å outwards. At a charge of +1, with one unpaired electron and 60% of the atoms' spin on two La, its nearest Be (at first 2.13 Å away) moves about 0.4 Å outwards. At a charge of 0, its nearest Be (at first 2.13 Å away) moves about 0.05 Å inwards.", "These energies put the crystal 65 meV per atom above its competing phases of other formulas, so it is taken as level with them, which narrows the chemical potentials' range or fixes them.", "At a charge of +1 the defect can capture a hole from the valence-band top, which frees 2.25 eV. The atoms then move, by 4.1 amu^½ Å in mass-weighted distance, and give 0.62 eV to phonons, so the emission peaks at 1.63 eV. Of that relaxation, 0.19 eV is the correction for the cell's size, mostly for the ions' polarisation beyond it. The motion and its forces are only those within the cell. By the forces that set off that motion, the phonons' mean energy is 33 meV, and so the Huang–Rhys factor is 18. That makes the band 0.34 eV wide at half its height in the cold, and 0.45 eV at 300 K. The two states' parabolas cross 1.1 eV up, which is the classical barrier to capture without light. Any error in HSE06's gap passes into these energies. Stiff modes rule the phonons' mean energy, so the Huang–Rhys factor is a lower bound. In our tests in GaN, this method's emission peaks were 0.15 to 0.9 eV too low.", "Much of the conduction-band bottom lies on La, whose 4f levels r²SCAN misplaces, so the defect's levels are less sure than usual. No run was made at a negative charge, since the search stops where PBEsol shows no level of the defect's own for more electrons, so such a state isn't ruled out.", "A separate search, for the crystal's doping limits, found this defect lower, with a formation energy at the valence-band top of 4.27 eV at a charge of −1 and 6.57 eV at −2, though perhaps on another site. So a stable charge or a level may be missing or wrong here.", "With the Fermi level less than 1.33 eV above the valence-band top its energy is below zero, so it would form until it had pushed the Fermi level back. No growth is in equilibrium with so unstable a crystal. Its own atoms' chemical potentials are on average 0.07 eV higher than those that are used, and one element's may be many times that, which would shift the formation energies, but not the levels.", "HSE06 often makes so wide a gap too narrow, by a few tenths of an eV or, in the widest, by over 2 eV, so levels may lie further from one edge or both than is given, and one just inside the true gap may be missed. The edges' error also passes into the formation energies of charged states, and of those with a shallow or localised carrier.", "The remaining notes are on the crystal's structure and ground state.", "The crystal lies 66 meV per atom above another structure of this formula, one from the Materials Project in space group P6_3 too but with its atoms arranged differently."]}, "run_times": {"this_property": ["Our DFT code, r²SCAN single point (24 atoms, 36 k-points): 31 s on 4 vCPUs (Intel Xeon).", "Our DFT code, HSE06 single point with band energies (24 atoms, 36 k-points, bands at 2 k-points): 1.7 min on 32 vCPUs (AMD EPYC).", "Our DFT code, r²SCAN single point with band energies (24 atoms, 45 k-points, bands at 4 k-points): 39 s on 4 vCPUs (Intel Xeon).", "Our DFT code, r²SCAN DFPT Γ-point phonons, permittivity and Born charges with their ground state (24 atoms, 45 k-points, further k-points of its own for the field's response): 2.8 min on 16 vCPUs (Intel Xeon).", "pydefect, finite-size charge corrections, 17 runs: 2 to 3 s each on 4 vCPUs, summing to 38 s.", "Its runs, timed or not, include those on the perfect crystal, and any on an element, but not those behind its hull of competing phases."]}}